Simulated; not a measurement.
{"formula": "Li3ClF2", "space_group": "Immm", "property": "orbital make-up of the electronic states", "method": {"name": "r²SCAN, with Löwdin's projections of the states", "program": "our DFT code", "known_error": "In our tests on 61 crystals, our DFT code and VASP agreed within 0.05 eV on a centre and 1 point on a share nine times in ten, but another choice of orbitals often changes a share by 10 to 60% of itself, and typically moves a centre by 0.1 eV, or by 0.3 for an early metal's d and 0.7 for a metal's p."}, "notes": ["Our DFT code projects the states on free atoms' orbitals, made orthogonal by Löwdin's method, and our own script averages over energy, so counts and shares are approximate.", "A shell's centre is the mean energy of the middle 80% of its filled states, over all its element's atoms, and its marks are the means around their 10% and 90% points. Its count includes its share of the bonds, so a formally empty shell has one too.", "What a shell has below the lowest energy that is counted, as in the 2s bands of N, O and F, is left out, so its count can be short.", "Energies are from the valence-band top, and states are counted down to −12 eV. A shell may have gaps between its marks, so its centre is a mean and needn't be a level. Weight in a distant band can pull a mark far out, and the centre too.", "The shares of the highest filled and the lowest empty state are means over any states that are degenerate with them. Those within 0.3 eV can differ, since a flatter band nearby can outweigh that state.", "The remaining notes are on the crystal's structure and ground state.", "The gap of a halide in r²SCAN is typically 25 to 35% too narrow, by our tests."], "caution": "Some of these results are doubtful; see the notes after them.", "values": {"filled_shells": {"Cl 3p": {"electrons_per_atom": 5.7, "centre_eV": -1.14, "lower_mark_eV": -2.9, "upper_mark_eV": -0.5}, "F 2p": {"electrons_per_atom": 5.8, "centre_eV": -3.09, "lower_mark_eV": -3.9, "upper_mark_eV": -2.1}}, "shares_within_0.3_eV_of_the_valence_band_top_percent": {"Cl 3p": 97, "F 2p": 2, "the rest": 1}, "shares_within_0.3_eV_of_the_conduction_band_bottom_percent": {"Cl 3p": 1, "F 2p": 1, "the rest": 98}, "shares_of_the_highest_filled_state_percent": {"Cl 3p": 99, "F 2p": 1}, "shares_of_the_lowest_empty_state_percent": {"the rest": 100}}, "structure": {"cell": {"a": 3.374, "b": 3.843, "c": 10.316}, "sites": [["Li", "2a", 0, 0, 0], ["Li", "4j", 0.5, 0, 0.2868], ["Cl", "2c", 0.5, 0.5, 0], ["F", "4i", 0, 0, 0.1901]], "relaxed_in": "r²SCAN", "starting_structure": "a calculated one from the Alexandria database"}, "ground_state": {"method": "r²SCAN", "program": "our DFT code", "energy_above_hull_meV_per_atom": 29, "magnetic_order": "none"}, "notes_on_the_results": {"notes": ["The rest of the states lies in shells that aren't named, such as most elements' outer s, or in no orbital, as between the atoms. At the conduction-band bottom it is so large that the named shells are a poor description. Most metals' empty p shells aren't projected on, so their neighbours' counts and shares take in part of that weight."]}, "run_times": {"this_property": ["Our DFT code, r²SCAN single point with density of states (6 atoms, 8×8×8 k-mesh, 17×17×17 k-mesh for the density of states): 8 s on 16 vCPUs (Intel Xeon)."]}}